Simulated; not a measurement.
{"formula": "RbCd4As3", "space_group": "R-3m", "property": "plasma frequency and Fermi velocity", "method": {"name": "r²SCAN+rVV10", "program": "The DFT code and BoltzTraP2 26.3.1", "known_error": "In our tests on 28 metals, its plasma frequencies missed the measured ones by 13% in the median and were mostly too high, most of all in the magnets Fe and FeSn, at 1.7 and 2.6 times the measured."}, "notes": ["The remaining notes are on the crystal's structure and ground state.", "A real form can lie above another if it is made at high pressure or temperature. DFT can also misrank two forms, as r²SCAN puts rutile above anatase, and hcp Co above bcc."], "caution": "Some of these results are doubtful; see the notes after them.", "structure": {"cell": {"a": 4.483, "c": 36.836}, "sites": [["Rb", "3a", 0, 0, 0], ["Cd", "6c", 0, 0, 0.1976], ["Cd", "6c", 0, 0, 0.4134], ["As", "3b", 0, 0, 0.5], ["As", "6c", 0, 0, 0.2695]], "relaxed_in": "r²SCAN+rVV10", "starting_structure": "a measured one from the Crystallography Open Database"}, "values": {"plasma_frequency_eV": null, "rms_fermi_velocity_1e5_m_per_s": null, "resistivity_times_mean_free_path_1e-16_ohm_m2": null}, "ground_state": {"method": "r²SCAN+rVV10", "program": "dft", "energy_above_hull_meV_per_atom": 6, "magnetic_order": "none"}, "notes_on_the_results": {"notes": ["BoltzTraP2 interpolated the bands from 765 irreducible k-points. The sums over the Fermi surface are at 300 K, without spin–orbit coupling. The plasma frequency is Drude's, unscreened. All electrons are taken to have one mean free path λ, which isn't calculated. Correlations that make electrons heavier are left out. The figures below failed a check, so they are only a guide, and aren't given as values.", "The plasma frequency is 0.38 eV in the ab plane and 0.10 along c, with a root mean square of 0.32. The root-mean-square velocity is 3.08 × 10⁵ m/s. On their own k-mesh, these sums have 0.011 states per eV and atom at the Fermi level.", "The resistivity times λ is 1300 × 10⁻¹⁶ Ω m² in the ab plane and 8800 along c, with a harmonic mean of 1800. A product of over 999 isn't given as a value, since it is only rough, and the k-mesh's noise can make it far too low.", "With under 0.02 states per eV and atom at the Fermi level the sums are unsure, since the k-meshes may miss or misjudge such small pockets of carriers. The valence and conduction bands overlap by next to nothing, if at all, so the number of carriers depends strongly on the temperature.", "A plasma frequency under 0.2 eV may be mostly the k-mesh's noise.", "The remaining notes are on the crystal's structure and ground state.", "The crystal lies 6 meV per atom above another structure of this formula, one from our own calculations in space group Cmcm.", "The ground state's bands, in r²SCAN+rVV10, touch or overlap only slightly, and that functional can close a real gap."]}, "run_times": {"this_property": ["r²SCAN+rVV10 single point with band energies, 7 runs (8 atoms, 338 k-points): from 10 s (bands at 49 k-points) to 31 s (bands at 765 k-points) on 16 vCPUs (AMD EPYC), summing to 2.0 min.", "BoltzTraP2, band interpolation and Boltzmann transport, 4 runs (8 atoms, 6 bands): from 5 s (111 irreducible k-points) to 9 s (765 irreducible k-points) on 4 vCPUs (AMD EPYC), summing to 26 s.", "Together these used 34 vCPU-minutes."]}}